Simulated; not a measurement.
{"formula": "Ti2Te3", "space_group": "R-3c", "property": "Bader charges", "method": {"name": "r²SCAN+rVV10, with Bader's analysis of the density", "program": "our DFT code", "known_error": "In our tests on over 100 crystals, our DFT code's and VASP's mean charges of an element differed by 0.01 e in the median, and by about 0.3 e at most, in perchlorates, where our DFT code's match a calculation with all the electrons."}, "notes": ["A Bader charge is not an oxidation state: in a salt it's usually smaller, and in an alloy it also counts how the atoms share the space.", "Our own script averages the atoms' charges, and gives any maximum of the density on a bond between two like atoms of a non-metal or metalloid to those atoms.", "Electrons between the atoms, as in an electride, count as an atom's unless the density has a maximum there.", "The values leave out spin–orbit coupling.", "The remaining notes are on the crystal's structure and ground state.", "r²SCAN+rVV10 can give a metal moments that are too large, or that the real one lacks, and can choose the wrong order."], "caution": "The crystal's structure or ground state is in some doubt; see the notes after the results.", "values": {"mean_charges_e": {"Ti": 1.39, "Te": -0.92}, "mean_basin_volumes_Å3": {"Ti": 11.6, "Te": 35.3}}, "structure": {"cell": {"a": 6.868, "c": 18.949}, "sites": [["Ti", "12c", 0, 0, 0.1687], ["Te", "18e", 0.3394, 0, 0.25]], "relaxed_in": "r²SCAN+rVV10", "starting_structure": "a calculated one from the Alexandria database"}, "ground_state": {"method": "r²SCAN+rVV10", "program": "our DFT code", "energy_above_hull_meV_per_atom": 32, "magnetic_order": "ferromagnetic"}, "notes_on_the_results": {"notes": ["The remaining notes are on the crystal's structure and ground state.", "Another structure of this formula, one built by analogy with a form of Ti₂Se₃, in space group P-31c, lies 29 meV per atom below the crystal.", "The Ti ions lie on a symmetry axis and, by a rough count from the net moment, may have their d level partly filled, and no run started from a Jahn–Teller distortion that alternates from ion to ion. So r²SCAN+rVV10 could have missed a gap that needs such a distortion, or an order of the orbitals or charges."]}, "run_times": {"this_property": ["Our DFT code, r²SCAN+rVV10 single point with Bader charges (10 atoms, 7×7×7 k-mesh, spin-polarised): 34 s on 16 vCPUs (AMD EPYC)."]}}